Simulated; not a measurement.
{"material": "amorphous Ti₄₅Nb₄₀Sc₁₀Zr₅ oxide", "nominal_atomic_percent": {"Nb": 12.7, "O": 68.25, "Sc": 3.17, "Ti": 14.29, "Zr": 1.59}, "how_its_cells_were_made": "The learned potential PET-MAD-S 1.6 cooled 6 melts of about 100 atoms (starting temperature 3400 to 4000 K) at 74 to 89 K/ps, with its pressure corrected to DFT's, to 45% of their starting temperature, and then to 300 K in a few ps. VASP, in r²SCAN+rVV10 without spin, then relaxed each glass's atoms and volume at 0 K. Springs kept the hot anions from pairing. So fast a quench leaves more disorder than a real glass has, and the composition may really crystallise or unmix.", "cells": 6, "density": {"method": "The volume that VASP's r²SCAN+rVV10 gave after the learned potential's quench.", "known_error": "It was 4% from the measured density (root mean square) in 45 oxide glasses and dense films.", "g_per_cm3": 4.29}, "thermal_conductivity": {"method": "Calculated by the harmonic theory of Allen and Feldman, in r²SCAN+rVV10 without spin, by our plane-wave PAW DFT code. That relaxed each cell's atoms again at its volume, to 0.003 eV/Å, and found its force constants by perturbation theory, at 500 eV and Γ. They were interpolated to 4×4×4 wavevectors, with the long-ranged forces of the Born charges. A mode's diffusivity sums its couplings to the others by the heat flux, and we gave that sum's delta function a Gaussian's standard deviation of 1.1 to 1.2 meV, which is four spacings of the lower half of the modes. The modes have Bose–Einstein statistics, and the structure is frozen at every temperature. Anharmonicity, the long free paths of sound waves, any electrons' heat and a film's interfaces are left out.", "known_error": "It usually reads low, and it failed its check on films. For about 55 bulk oxide glasses at room temperature, it gave a median 0.8 of the measured value, and 0.65 to 1.1 for eight in ten. About a quarter of those were measured as diffusivities, which we multiplied by our own heat capacities. For 19 oxide and nitride films the median was 0.8 too, but that range was 0.5 to 1.6, and it predicted the changes between one laboratory's films no better than assuming none. In–Zn and In–Ga–Zn oxides read 0.45 to 0.75, and no oxide of Hf or Zr could be checked. Other temperatures are nearly unchecked, and the cold values can be much lower still, as Si₃N₄'s was at 100 K.", "numerical_tests": "In tests on three to fourteen oxide cells each, other k-points, a higher cutoff or HSE06 moved the value at 300 K by under 2%. Twice the atoms moved Al₂O₃'s by 2%, and SiO₂'s by −1 ± 8%. VASP's force constants, with our own sum, agreed within 3% in two cells.", "at_300_k_w_per_m_k": 0.977, "its_standard_error_over_the_cells": 0.008, "by_cell_at_300_k_w_per_m_k": {"1": 0.986, "2": 0.983, "3": 0.946, "4": 1.0, "5": 0.977, "6": 0.967}, "thermal_diffusivity_at_300_k_mm2_per_s": 0.402, "by_temperature_w_per_m_k": {"100 K": 0.465, "150 K": 0.661, "200 K": 0.802, "250 K": 0.903, "300 K": 0.977, "400 K": 1.07, "500 K": 1.13, "600 K": 1.16}}, "minimum_thermal_conductivity": {"method": "Cahill and Pohl's formula, for comparison, with the speeds of sound from Voigt's averages of VASP's r²SCAN+rVV10 elastic constants. For those a learned potential proposed how the ions follow a strain.", "known_error": "For about 75 oxides and nitrides, the value at 300 K was a median 1.0 times the measured one, and 0.7 to 1.6 for eight in ten. Such cells' Young's moduli average about a fifth under the measured ones, so the speeds are probably a tenth low.", "longitudinal_and_transverse_speeds_km_per_s": [5.61, 2.99], "at_300_k_w_per_m_k": 1.0, "at_high_temperature_w_per_m_k": 1.2}, "thermodynamics": {"method": "Our harmonic sums over the same r²SCAN+rVV10 modes of our DFT code, at constant volume.", "known_error": "They weren't checked against measurements. They leave out anharmonicity, expansion, the glass transition and the configurational entropy.", "heat_capacity_j_per_g_k": {"100 K": 0.216, "150 K": 0.34, "200 K": 0.438, "250 K": 0.511, "300 K": 0.565, "400 K": 0.636, "500 K": 0.677, "600 K": 0.702}, "vibrational_entropy_at_300_k_j_per_k_and_mole_of_atoms": 18.2, "zero_point_energy_mev_per_atom": 72.8}, "vibrations": {"method": "Our sums over the same harmonic r²SCAN+rVV10 modes and Allen–Feldman diffusivities of our DFT code, with the cells pooled. A participation ratio is 1 where all atoms share a mode's energy equally.", "known_error": "They weren't checked against measurements. In four cells of various glasses, VASP's wavenumbers agreed within about 5 cm⁻¹ (root mean square). So small a cell describes the lowest band poorly, and overstates a localised mode's participation ratio.", "columns": ["per cent of the modes", "their mean diffusivity in mm²/s", "per cent of the conductivity at 300 K", "their mean participation ratio at Γ", "per cent of the infrared intensity at Γ, by the Born charges of every cell"], "by_wavenumber_per_cm": {"0 to 50": [1.2, 1.166, 4.7, 0.2, 0.0], "50 to 100": [5.4, 0.651, 11.8, 0.32, 0.6], "100 to 150": [7.7, 0.516, 13.0, 0.38, 1.5], "150 to 200": [8.9, 0.456, 13.0, 0.44, 3.8], "200 to 250": [9.1, 0.42, 11.7, 0.45, 5.2], "250 to 300": [8.9, 0.382, 10.0, 0.46, 8.2], "300 to 350": [8.0, 0.353, 7.8, 0.45, 10.6], "350 to 400": [7.3, 0.314, 5.9, 0.41, 9.1], "400 to 450": [7.4, 0.294, 5.3, 0.39, 9.8], "450 to 500": [6.4, 0.274, 3.9, 0.35, 9.2], "500 to 550": [5.7, 0.274, 3.2, 0.32, 8.9], "550 to 600": [5.0, 0.267, 2.5, 0.3, 8.4], "600 to 650": [4.5, 0.274, 2.1, 0.3, 7.2], "650 to 700": [3.5, 0.267, 1.4, 0.26, 5.7], "700 to 750": [2.3, 0.311, 0.9, 0.27, 3.5], "750 to 800": [2.2, 0.383, 1.0, 0.27, 2.5], "800 to 850": [2.4, 0.341, 0.9, 0.23, 2.5], "850 to 900": [2.1, 0.314, 0.6, 0.17, 1.6], "900 to 950": [1.7, 0.242, 0.3, 0.12, 1.3], "950 to 1000": [0.5, 0.14, 0.0, 0.06, 0.2]}}, "dielectric_response": {"method": "Perturbation theory in r²SCAN+rVV10 by our DFT code, on a shifted 2×2×2 mesh, with the ions' part from the harmonic modes at Γ. One soft mode can dominate that part in a cell, so these are medians over every cell.", "known_error": "These weren't themselves checked against measurements. In 356 oxide cells both constants were a median 2% above those of a method in VASP, whose static constant erred by about 25% against measured oxides. That one was 1.6 to 1.8 times too high for five of nine films with much La or Zr, and only 0.4 to 0.6 of the four highest measured constants, those of Nb₂O₅, SrTa₂O₆, LaLuO₃ and a bismuth borate.", "electronic_dielectric_constant": 5.02, "static_dielectric_constant": 25.4, "mean_born_charges_e": {"Nb": 6.14, "O": -2.56, "Sc": 4.3, "Ti": 5.16, "Zr": 5.7}}, "run_times": ["r²SCAN+rVV10 relaxation, perturbation theory with a field and Allen–Feldman sums in our DFT code, 6 runs (98 to 101 atoms): 590 to 658 s each on 16 vCPUs (AMD EPYC)."]}